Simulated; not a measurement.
{"formula": "K3U4O12", "space_group": "R-3m", "property": "magnetic ordering temperature, exchange couplings and magnons", "method": {"name": "r²SCAN+U (U = 1 eV on uranium) fit to collinear orders' energies, with a classical Monte Carlo", "program": "The DFT code and UppASD 6.0.2", "known_error": "Our tests had too few crystals with such spins to give its error."}, "notes": ["The couplings are from the energies of collinear orders, with the relaxed crystal held. 13 runs were made, in cells of up to 76 atoms. The k-meshes have 8 to 27 points.", "The Curie–Weiss temperature is much rougher than an ordering temperature, and can have the wrong sign where couplings compete.", "With the same couplings, quantum spins S would have mean-field and Curie–Weiss temperatures (S + 1)/S times as large as these classical ones.", "With a U the couplings and magnons may still be too strong. Classical spins order too low, which can hide that in the temperature.", "An element's sites are numbered as they come in the structure.", "The remaining notes are on the crystal's structure and ground state.", "The ground state's moments on uranium are the spins alone, without the orbital moments that spin–orbit coupling brings. The real moments on uranium, and their order, may be quite different, or they may vanish.", "In our tests on UO₂, CeO₂ and CeF₃, the gap in r²SCAN+U was about 1 to 3 eV too narrow (against the measured gaps in Chen and Kaltsoyannis, J. Phys. Chem. C 126, 11426, 2022; Lukens et al., Chemical Science, 2023; and Itoh et al., Journal of Luminescence, 2009).", "With spin–orbit coupling a gap in r²SCAN+U is usually too narrow, so it needn't be nearer the real one than the gap without.", "r²SCAN+U can choose the wrong magnetic order, or give one to a crystal that really has none.", "With a U, an order of the f orbitals can distort a crystal far more than it really does."], "caution": "The crystal's structure or ground state is in some doubt; see the notes after the results.", "structure": {"cell": {"a": 12.066, "c": 7.417}, "sites": [["K", "9d", 0.5, 0, 0.5], ["U", "3a", 0, 0, 0], ["U", "9e", 0.5, 0, 0], ["O", "18g", 0.2557, 0, 0.5], ["O", "18h", 0.0829, 0.9171, 0.1559]], "relaxed_in": "r²SCAN+U (U = 1 eV on uranium)", "starting_structure": "a calculated one from the Alexandria database"}, "values": {"neel_temperature_K": null}, "ground_state": {"method": "r²SCAN+U", "program": "dft", "energy_above_hull_meV_per_atom": 23, "magnetic_order": "antiferromagnetic"}, "notes_on_the_results": {"notes": ["Because of the f moments of U, none of the figures below is given as a value.", "They are fitted to E = −Σ J e·e over pairs of unit vectors, so a positive J favours parallel spins. There are 7 couplings, out to 8.5 Å, which take in those of longer bonds. The fit has no separate term for one bond within that reach, at 8.54 Å, so its coupling is either missing or taken in by others. The fit misses the energies by 0.00 meV per spin, where those energies span 12 meV per spin. The spins are U2 1.0 μB, by the orders' net moments. Spin–orbit coupling is left out, and the functional describes the f moments of U badly, so what follows may be far from the truth.", "The chief couplings in meV, each with the first atom's number of such neighbours and how their spins lie: U2–U2 −2.96 (4 at 4.27 Å, opposed), 0.00 (4 at 6.03 Å, parallel), −0.01 (4 at 6.05 Å, parallel), 0.00 (6 at 7.39 Å, opposed), 0.00 (2 at 7.42 Å, opposed), +0.04 (4 at 8.54 Å, parallel).", "All of one atom's couplings add up to: U2 +12.0 meV. In such a sum each counts as positive where it favours this order. In the model, parallel spins lie 12 meV per spin above this order, with the structure held.", "In the model this order is stable against every small turn, so no spiral, canting or other order lies lower.", "In a classical Monte Carlo (UppASD) it orders at 30 K, against 46 K in mean field. The Curie–Weiss temperature is −45 K for these classical spins.", "Magnons, by UppASD's linear spin-wave theory without anisotropy: their band is 24 meV wide, and long waves travel at 9.1 km/s.", "The remaining notes are on the crystal's structure and ground state.", "The crystal's relaxation began in space group Im-3m with 19 atoms in the primitive cell, and didn't keep that symmetry.", "The ground state's band edges weren't searched for again with spin–orbit coupling, so its gap with that may be too wide."]}, "run_times": {"this_property": ["r²SCAN+U single point, 13 runs (spin-polarised): from 52 s (38 atoms, 3×3×3 k-mesh) to 7.9 min (76 atoms, 12 k-points) on 16 vCPUs, summing to 40 min.", "UppASD, classical Heisenberg Monte Carlo temperature scan with the model's ground state and spin waves (6 spins and 72 couplings per cell, supercells of some thousands of spins): 25 s on 16 vCPUs (AMD EPYC).", "Together these used 11 vCPU-hours."]}}